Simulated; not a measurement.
{"formula": "Ho", "space_group": "P6_3/mmc", "property": "surface energy and work function", "of": {"face": "(1 0 -1 0)", "termination": "Ho, with Ho at 1.03 Å beneath it as cut"}, "method": {"name": "r²SCAN on a slab", "program": "our DFT code", "known_error": "In our r²SCAN tests on four faces of Fe and Ni, work functions were 0.25 to 1.0 eV too low, and Fe's mean surface energy matched measurement; other magnets' are untested."}, "notes": ["The slab was started in the crystal's magnetic order, and no other was tried at the face.", "The surface stress is rough: in our test on one face of a metal, it went from 0.8 to 1.9 N/m with the mesh and the thickness.", "The moments are sizes, for each element's outermost atoms, however deep those lie. Each is within a sphere whose radius is about 0.4 of its atom's shortest bond, so a change in that bond at the face changes the value by that alone.", "The cut breaks 29.3 Ho–Ho (3.53 to 3.58 Å) bonds per nm², for the two new faces together.", "The slab is bare and stoichiometric. A learned potential (PET-OMat) chose its cut and starting positions, from which r²SCAN relaxed it. A reconstruction may have been missed, and no other thickness was tried.", "The remaining notes are on the crystal's structure and ground state.", "Ho is calculated as trivalent, with its 4f electrons held in the core, so their moment and levels are left out. Its PAW file is pslibrary's, regenerated with an added f projector that was set by agreement with VASP.", "r²SCAN can give a metal moments that are too large, or that the real one lacks, and can choose the wrong order."], "caution": "The crystal's structure or ground state is in some doubt; see the notes after the results.", "values": {"surface_energy_J_per_m2": 1.13, "work_function_eV": 3.34, "tensile_surface_stress_averaged_over_directions_N_per_m": 0.8, "outer_atoms_move_out_from_slab_middle_A": {"Ho": -0.09}, "moment_within_spheres_of_topmost_atoms_μB": {"Ho": 0.23}, "their_moment_within_spheres_in_the_crystal_μB": {"Ho": 0.34}}, "measured": ["Measured on Ho (P63/mmc): work function 3.22 eV (polycrystal).", "Measured on Ho (P63/mmc): work function 3.2 eV.", "Measured on Ho (P63/mmc): work function 3.09 eV (thermionic)."], "structure": {"cell": {"a": 3.577, "c": 5.72}, "sites": [["Ho", "2c", "1/3", "2/3", 0.25]], "relaxed_in": "r²SCAN", "starting_structure": "a measured one from the Crystallography Open Database", "slab": {"atoms": 10, "thickness_A": 15.5, "surface_cell": {"a": 3.58, "b": 5.72, "gamma": 90.0}}}, "ground_state": {"method": "r²SCAN", "program": "our DFT code", "energy_above_hull_meV_per_atom": 0, "magnetic_order_without_4f_moments": "ferromagnetic", "kind_of_order_is_decided_in_this_method": false}, "notes_on_the_results": {"notes": ["The remaining notes are on the crystal's structure and ground state.", "The magnetic order is undecided, since the lowest states are too close to rank with confidence."]}, "run_times": {"this_property": ["The learned potential PET-OMat, first guess at the structure, which DFT may not use (2 atoms): 11 s on 4 vCPUs (AMD EPYC).", "The learned potential PET-OMat, screening and relaxations of candidate slabs, 3 runs (at most 96 atoms): from 18 s (1 face) to 59 s (12 faces) on 16 vCPUs (AMD EPYC), summing to 1.7 min.", "Our DFT code, r²SCAN relaxation in a fixed cell, 3 runs (spin-polarised, cell with vacuum, 4 steps): from 31 s (10 atoms, 77 k-points) to 1.9 min (12 atoms, 66 k-points) on 16 vCPUs (AMD EPYC), summing to 3.1 min.", "Our DFT code, r²SCAN single point, 4 runs (spin-polarised): from 22 s (2 atoms, 3,072 k-points) to 2.2 min (2 atoms, 3,456 k-points) on 4 vCPUs (AMD EPYC), summing to 5.7 min.", "Our DFT code, r²SCAN single point, 2 runs (spin-polarised, cell with vacuum): 86 s (10 atoms, 160 k-points) and 4.1 min (12 atoms, 144 k-points) on 16 vCPUs (AMD EPYC).", "Together these used 3.2 vCPU-hours.", "These runs were for 3 cuts of its faces together."]}}